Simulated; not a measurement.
{"formula": "C8H8Cu3Na2O16", "space_group": "P-1", "property": "electric field gradients and quadrupole couplings", "method": {"name": "r²SCAN+U+rVV10 (U = 3 eV on Cu)", "program": "dft", "known_error": "In our tests on 74 crystals, none a known magnet or with a U, 83 quadrupole couplings lay typically 10% from the measured ones, but small ones can be far off, and in four salts with nearly degenerate d orbitals Fe's Mössbauer splittings were mostly 1.6 to 3 times too large."}, "notes": ["The gradients are for atoms at rest. Vzz is the tensor's principal value of largest size. A coupling is the size of eQVzz/h, for the isotope's tabulated quadrupole moment Q (Stone, IAEA, INDC(NDS)-0833, 2021). A site's number counts its element's sites in the structure's order.", "The gradients are those of the magnetic state, whose order, uneven filling of the orbitals or slight distortion can give a site a gradient or an asymmetry that the structure's symmetry forbids. Where it makes a site's atoms differ, the largest is given. An NQR line leaves out the hyperfine field of that order, which would split it.", "Our tests had no ²H. Where water or a CH₃, NH₃ or NH₄ group turns, a measured coupling is an average, and can be far smaller.", "The remaining notes are on the crystal's structure and ground state.", "In our tests on ten oxides and oxychlorides of divalent Cu, the gap in r²SCAN with a U missed measured ones by 0.4 eV on average, and was from 1.0 too narrow to 0.4 too wide.", "r²SCAN+U+rVV10 can choose the wrong magnetic order, or give one to a crystal that really has none."], "caution": "Some of these results are doubtful; see the notes after them.", "values": {"sites": {"Na": {"Vzz_1e21_V_per_m2": -0.68, "asymmetry": 0.53, "isotope": "23Na", "quadrupole_coupling_size_MHz": 1.72, "highest_NQR_line_MHz": 0.897}, "Cu1": {"Vzz_1e21_V_per_m2": -15.9, "asymmetry": 0.13, "Vzz_axis": "at 88° to its shortest bond (to O)", "isotope": "63Cu", "quadrupole_coupling_size_MHz": 84.6, "highest_NQR_line_MHz": 42.4}, "Cu2": {"Vzz_1e21_V_per_m2": -18.2, "asymmetry": 0.02, "Vzz_axis": "towards a neighbouring O", "isotope": "63Cu", "quadrupole_coupling_size_MHz": 96.8, "highest_NQR_line_MHz": 48.4}, "H1": {"Vzz_1e21_V_per_m2": 2.49, "asymmetry": 0.05, "isotope": "2H", "quadrupole_coupling_size_MHz": 0.172, "highest_NQR_line_MHz": 0.131}, "H2": {"Vzz_1e21_V_per_m2": 2.5, "asymmetry": 0.01, "isotope": "2H", "quadrupole_coupling_size_MHz": 0.173, "highest_NQR_line_MHz": 0.13}, "H3": {"Vzz_1e21_V_per_m2": 2.59, "asymmetry": 0.02, "isotope": "2H", "quadrupole_coupling_size_MHz": 0.179, "highest_NQR_line_MHz": 0.135}, "H4": {"Vzz_1e21_V_per_m2": 2.54, "asymmetry": 0.05, "isotope": "2H", "quadrupole_coupling_size_MHz": 0.175, "highest_NQR_line_MHz": 0.134}, "C1": {"Vzz_1e21_V_per_m2": 4.18, "asymmetry": 0.65}, "C2": {"Vzz_1e21_V_per_m2": 4.08, "asymmetry": 0.6}, "C3": {"Vzz_1e21_V_per_m2": 4.18, "asymmetry": 0.5}, "C4": {"Vzz_1e21_V_per_m2": 4.1, "asymmetry": 0.47}, "O1": {"Vzz_1e21_V_per_m2": -9.71, "asymmetry": 0.91, "isotope": "17O", "quadrupole_coupling_size_MHz": 6.01, "highest_NQR_line_MHz": 1.61}, "O2": {"Vzz_1e21_V_per_m2": 9.46, "asymmetry": 0.91, "isotope": "17O", "quadrupole_coupling_size_MHz": 5.86, "highest_NQR_line_MHz": 1.57}, "O3": {"Vzz_1e21_V_per_m2": -10.9, "asymmetry": 0.75, "isotope": "17O", "quadrupole_coupling_size_MHz": 6.76, "highest_NQR_line_MHz": 1.86}, "O4": {"Vzz_1e21_V_per_m2": 9.79, "asymmetry": 0.92, "isotope": "17O", "quadrupole_coupling_size_MHz": 6.06, "highest_NQR_line_MHz": 1.62}, "O5": {"Vzz_1e21_V_per_m2": 10.1, "asymmetry": 0.89, "isotope": "17O", "quadrupole_coupling_size_MHz": 6.27, "highest_NQR_line_MHz": 1.69}, "O6": {"Vzz_1e21_V_per_m2": -9.9, "asymmetry": 0.95, "isotope": "17O", "quadrupole_coupling_size_MHz": 6.13, "highest_NQR_line_MHz": 1.63}, "O7": {"Vzz_1e21_V_per_m2": -12.6, "asymmetry": 0.59, "isotope": "17O", "quadrupole_coupling_size_MHz": 7.82, "highest_NQR_line_MHz": 2.21}, "O8": {"Vzz_1e21_V_per_m2": -13.7, "asymmetry": 0.29, "isotope": "17O", "quadrupole_coupling_size_MHz": 8.46, "highest_NQR_line_MHz": 2.5}}}, "structure": {"cell": {"a": 7.543, "b": 7.492, "c": 8.66, "alpha": 112.27, "beta": 107.51, "gamma": 99.13}, "sites": [["Na", "2i", 0.4488, 0.2212, 0.4751], ["Cu", "1a", 0, 0, 0], ["Cu", "2i", 0.1156, 0.4635, 0.4184], ["H", "2i", 0.1713, 0.6836, 0.0494], ["H", "2i", 0.1821, 0.2313, 0.7534], ["H", "2i", 0.3605, 0.9809, 0.8512], ["H", "2i", 0.439, 0.4569, 0.1321], ["C", "2i", 0.1275, 0.3128, 0.6765], ["C", "2i", 0.2526, 0.8337, 0.7482], ["C", "2i", 0.265, 0.8287, 0.1695], ["C", "2i", 0.3237, 0.3732, 0.1557], ["O", "2i", -0.001, 0.3894, 0.7102], ["O", "2i", 0.0946, 0.7889, 0.7662], ["O", "2i", 0.1926, 0.2258, 0.016], ["O", "2i", 0.2007, 0.3214, 0.5651], ["O", "2i", 0.2077, 0.9842, 0.1866], ["O", "2i", 0.2979, 0.7273, 0.6235], ["O", "2i", 0.3381, 0.4354, 0.3165], ["O", "2i", 0.4192, 0.8371, 0.2801]], "relaxed_in": "r²SCAN+U+rVV10 (U = 3 eV on Cu)", "starting_structure": "a measured one from the Crystallography Open Database"}, "ground_state": {"method": "r²SCAN+U+rVV10", "program": "dft", "energy_above_hull_meV_per_atom": 152, "magnetic_order": "ferrimagnetic", "kind_of_order_is_decided_in_this_method": false}, "notes_on_the_results": {"notes": ["By Löwdin's projections, Cu1's d orbitals hold 9.25 electrons, and dxy + dx²−y² − (dxz + dyz)/2 − dz² is −0.67, with z along the axis of Vzz; Cu2's d orbitals hold 9.27 electrons, and dxy + dx²−y² − (dxz + dyz)/2 − dz² is −0.63, with z along the axis of Vzz. These counts move charge from anions to cations, so they compare only between sites with like neighbours, and to about 0.03 electron. A positive imbalance makes Vzz more positive, but uneven p orbitals, which aren't counted, often outweigh it.", "Where the asymmetry is near 1, Vzz's sign and axis say little.", "The remaining notes are on the crystal's structure and ground state.", "Its volume ends 6% smaller than in the measured structure from which it began.", "The lowest calculated mixture of competing phases rests on the fitted energy of Cu, with which that metal's compounds are usually off by 0.1 eV for each of its atoms, and seldom by over 0.3. Alloys and other metal-rich compounds of Cu are left out in r²SCAN+U+rVV10, and one of them might lower the mixture.", "The magnetic order is undecided, since the lowest states are too close to rank with confidence.", "The gap depends on the order: in r²SCAN+U+rVV10 and on the same k-points, another state, with opposed spins and no net moment, has a gap that is 0.10 eV wider.", "The electrons with a U may settle in several states, and this is the lowest that a search found in this cell."]}, "run_times": {"this_property": ["r²SCAN+U+rVV10 single point with electric field gradients (37 atoms, 120 k-points, spin-polarised): 2.5 min on 16 vCPUs (AMD EPYC).", "r²SCAN+U+rVV10 single point (37 atoms, 120 k-points, spin-polarised): 3.9 min on 16 vCPUs (AMD EPYC).", "Together these used 1.7 vCPU-hours."]}}